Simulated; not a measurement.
{"formula": "CdI2", "space_group": "P3m1", "property": "Seebeck coefficient against doping and temperature", "of": {"carriers": "electrons"}, "method": {"name": "Boltzmann equation at a constant relaxation time, on HSE06's bands with spin–orbit coupling, as our own script fitted them to its levels and r²SCAN's", "program": "The DFT code and BoltzTraP2 26.3.1", "known_error": "In our only tests with gaps over 1 eV in r²SCAN, on three oxides and TiCoSb, whose gaps reach 2.2 eV, it fell short of all 14 measured coefficients, typically by a third. Our checks add no k-points between the lines that a note describes, so a value can occasionally be off by several times what they show, above all where many bands cross near an edge, as in a supercell."}, "notes": ["Each mass is that of one parabolic band with as many electrons and the same conductivity or Seebeck coefficient.", "The values without an axis are for grains of all orientations side by side.", "While one sign of carrier conducts, the coefficient depends on how the relaxation time changes with energy, and not on its length. The second set of values has scattering in proportion to the density of states, which in doped crystals missed measurements by more, nearly always falling short, and sometimes had the wrong sign.", "The highest power factor is sought among the dopings of 10¹⁷ to 10²¹ per cm³ that give the coefficient the carriers' own sign, and leave the Fermi level within 0.5 eV of the gap.", "Doping only moves the Fermi level in the static crystal's bands, which is crude at 10²¹ per cm³. Phonon drag and polarons are left out, and whether the crystal can be so doped or so heated isn't calculated.", "The remaining notes are on the crystal's structure and ground state.", "The gap of a halide in r²SCAN+rVV10 is typically 25 to 35% too narrow, by our tests.", "With spin–orbit coupling a gap in r²SCAN+rVV10 is usually too narrow, so it needn't be nearer the real one than the gap without."], "structure": {"cell": {"a": 4.247, "c": 20.684}, "sites": [["Cd", "1a", 0, 0, 0], ["Cd", "1a", 0, 0, 0.3334], ["Cd", "1b", "1/3", "2/3", 0.6666], ["I", "1a", 0, 0, 0.5835], ["I", "1b", "1/3", "2/3", 0.2503], ["I", "1b", "1/3", "2/3", 0.9169], ["I", "1c", "2/3", "1/3", 0.0832], ["I", "1c", "2/3", "1/3", 0.4165], ["I", "1c", "2/3", "1/3", 0.7498]], "relaxed_in": "r²SCAN+rVV10", "starting_structure": "a calculated one from the Materials Project"}, "values": {"net_doping_per_cm3": [1e+18, 1e+19, 1e+20, 1e+21], "seebeck_coefficient_microvolt_per_K": {"300 K": [-517, -321, -138, -41], "600 K": [-606, -409, -218, -80], "900 K": [-664, -466, -273, -112]}, "seebeck_coefficient_with_scattering_by_density_of_states_microvolt_per_K": {"300 K": [-477, -282, -107, -9], "600 K": [-559, -361, -171, -28], "900 K": [-606, -408, -214, -52]}, "seebeck_coefficient_by_axis_microvolt_per_K": {"a": {"300 K": [-522, -325, -143, -42], "600 K": [-611, -413, -222, -83], "900 K": [-668, -470, -276, -116]}, "c": {"300 K": [-497, -299, -112, -30], "600 K": [-582, -385, -197, -61], "900 K": [-640, -442, -250, -88]}}, "conductivity_over_relaxation_time_1e18_per_ohm_m_s": {"300 K": [0.051, 0.51, 4.9, 40], "600 K": [0.047, 0.47, 4.6, 39], "900 K": [0.043, 0.43, 4.3, 37]}, "conductivity_over_relaxation_time_by_axis_1e18_per_ohm_m_s": {"a": {"300 K": [0.063, 0.62, 6.1, 53], "600 K": [0.06, 0.6, 5.9, 52], "900 K": [0.056, 0.56, 5.5, 49]}, "c": {"300 K": [0.028, 0.28, 2.4, 15], "600 K": [0.022, 0.21, 2.0, 14], "900 K": [0.018, 0.18, 1.7, 12]}}, "fermi_level_above_the_conduction_band_bottom_eV": {"300 K": [-0.09, -0.03, 0.05, 0.27], "600 K": [-0.24, -0.12, 0.01, 0.25], "900 K": [-0.41, -0.23, -0.04, 0.23]}, "conductivity_mass_in_electron_masses": {"300 K": [0.55, 0.55, 0.58, 0.7], "600 K": [0.6, 0.6, 0.62, 0.72], "900 K": [0.65, 0.65, 0.66, 0.76]}, "seebeck_mass_in_electron_masses": {"300 K": [1.2, 1.2, 1.2, 1.4], "600 K": [1.2, 1.2, 1.2, 1.4], "900 K": [1.3, 1.3, 1.3, 1.4]}, "highest_power_factor_over_relaxation_time_1e10_W_per_m_K2_s": {"300 K": 9.3, "600 K": 26, "900 K": 48}, "doping_at_that_power_factor_per_cm3": {"300 K": 9e+19, "600 K": 5e+20, "900 K": 7e+20}, "seebeck_coefficient_at_that_power_factor_microvolt_per_K": {"300 K": -148, "600 K": -113, "900 K": -134}, "gap_of_these_bands_eV": 2.87}, "ground_state": {"method": "r²SCAN+rVV10", "program": "dft", "energy_above_hull_meV_per_atom": 0, "magnetic_order": "none"}, "notes_on_the_results": {"notes": ["The bands are r²SCAN's, corrected by a fit to HSE06's own levels at 34 k-points. Near the edges the fit misses a point that is left out of it by about 1 meV, on average.", "The bands have a gap of 2.87 eV, against a gap of 2.40 eV in r²SCAN with spin–orbit coupling.", "The sums count the calculated bands' states within 1.2 eV of the band edges, with BoltzTraP2's limit on the Fermi function's argument (fd._FD_XMAX) set to 60. For the second set, our script finds the mean squared velocity at each energy in bins of 0.005 meV, on up to eight randomly shifted k-meshes.", "BoltzTraP2 interpolated the bands from 406 k-points that symmetry leaves distinct, and misses further points near the edges by about 3 meV. The crystal's lattice planes lie up to 20.7 Å apart, so each k-point near a band edge was put on a line of 16 across the zone, at right angles to those planes. As a check, the sums were repeated with lines of half as many, and with a Fourier series that is smoother from one line to the next, each time with other random shifts. That changes the given tables of Seebeck coefficients and conductivities by 4% or less, with a coefficient's size taken as at least 86 μV/K and at most 500."]}, "run_times": {"this_property": ["r²SCAN single point, 2 runs (9 atoms): 12 s (36 k-points) and 24 s (162 k-points) on 4 vCPUs (AMD EPYC).", "r²SCAN single point with band energies, 3 runs (9 atoms, 36 k-points): from 15 s (bands at 22 k-points) to 26 s (bands at 30 k-points) on 4 vCPUs (AMD EPYC), summing to 63 s.", "r²SCAN+SOC single point with band energies, 3 runs (9 atoms, 36 k-points): from 20 s (bands at 24 k-points) to 53 s (bands at 84 k-points) on 16 vCPUs (AMD EPYC), summing to 96 s.", "r²SCAN+SOC single point with band energies (9 atoms, 36 k-points, bands at 4 k-points): 32 s on 4 vCPUs (AMD EPYC).", "Gaussian-process model of a hybrid's correction to the bands, 3 runs: 1 to 2 s each on 4 vCPUs (Intel Xeon), summing to 5 s.", "HSE06+SOC single point with band energies, 3 runs (9 atoms, 16 k-points, light settings): from 2.2 min (bands at 9 k-points) to 2.8 min (bands at 12 k-points) on 32 vCPUs (AMD EPYC), summing to 7.3 min.", "r²SCAN+SOC single point with band energies, 4 runs (9 atoms, 36 k-points): from 89 s (bands at 77 k-points) to 2.1 min (bands at 76 k-points) on 16 vCPUs (Intel Xeon), summing to 6.8 min.", "BoltzTraP2, band interpolation and Boltzmann transport, 3 runs (9 atoms, 30 bands): from 67 s (206 irreducible k-points) to 2.9 min (406 irreducible k-points) on 4 vCPUs (AMD EPYC), summing to 5.4 min.", "Together these used 6.7 vCPU-hours."]}}